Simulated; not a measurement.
{"formula": "SrCaLa2Rh", "space_group": "P4/mmm", "property": "Bader charges", "method": {"name": "r²SCAN, with Bader's analysis of the density", "program": "our DFT code", "known_error": "In our tests on over 100 crystals, our DFT code's and VASP's mean charges of an element differed by 0.01 e in the median, and by about 0.3 e at most, in perchlorates, where our DFT code's match a calculation with all the electrons."}, "notes": ["A Bader charge is not an oxidation state: in a salt it's usually smaller, and in an alloy it also counts how the atoms share the space.", "Our own script averages the atoms' charges, and gives any maximum of the density on a bond between two like atoms of a non-metal or metalloid to those atoms.", "Electrons between the atoms, as in an electride, count as an atom's unless the density has a maximum there."], "values": {"mean_charges_e": {"Sr": 0.68, "Ca": 1.18, "La": 0.34, "Rh": -2.55}, "mean_basin_volumes_Å3": {"Sr": 35.8, "Ca": 19.9, "La": 44.1, "Rh": 45.7}}, "structure": {"cell": {"a": 5.618, "c": 6.012}, "sites": [["Sr", "1a", 0, 0, 0], ["Ca", "1c", 0.5, 0.5, 0], ["La", "2e", 0, 0.5, 0.5], ["Rh", "1d", 0.5, 0.5, 0.5]], "relaxed_in": "r²SCAN", "starting_structure": "a calculated one from the Alexandria database"}, "ground_state": {"method": "r²SCAN", "program": "our DFT code", "energy_above_hull_meV_per_atom": 50, "magnetic_order": "none"}, "run_times": {"this_property": ["Our DFT code, r²SCAN single point with Bader charges (5 atoms, 490 k-points): 16 s on 4 vCPUs (AMD EPYC)."]}}